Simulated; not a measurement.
{"formula": "Mg3Au2Al", "space_group": "Ibam", "property": "Bader charges", "method": {"name": "r²SCAN, with Bader's analysis of the density", "program": "our DFT code", "known_error": "In our tests on over 100 crystals, our DFT code's and VASP's mean charges of an element differed by 0.01 e in the median, and by about 0.3 e at most, in perchlorates, where our DFT code's match a calculation with all the electrons."}, "notes": ["A Bader charge is not an oxidation state: in a salt it's usually smaller, and in an alloy it also counts how the atoms share the space.", "Our own script averages the atoms' charges, and gives any maximum of the density on a bond between two like atoms of a non-metal or metalloid to those atoms.", "Electrons between the atoms, as in an electride, count as an atom's unless the density has a maximum there.", "The values leave out spin–orbit coupling."], "structure": {"cell": {"a": 5.679, "b": 14.358, "c": 5.616}, "sites": [["Mg", "4a", 0, 0, 0.25], ["Mg", "8j", 0.2254, 0.184, 0], ["Au", "8j", 0.2292, 0.3768, 0], ["Al", "4b", 0.5, 0, 0.25]], "relaxed_in": "r²SCAN", "starting_structure": "a calculated one from the Alexandria database"}, "values": {"mean_charges_e": {"Mg": 1.54, "Au": -3.05, "Al": 1.47}, "mean_basin_volumes_Å3": {"Mg": 6.9, "Au": 41.9, "Al": 9.9}}, "ground_state": {"method": "r²SCAN", "program": "our DFT code", "energy_above_hull_meV_per_atom": 75, "magnetic_order": "none"}, "run_times": {"this_property": ["Our DFT code, r²SCAN single point with Bader charges (12 atoms, 392 k-points): 9 s on 16 vCPUs (AMD EPYC)."]}}